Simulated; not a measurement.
{"formula": "Ba3CaSi2", "space_group": "Ibam", "property": "elastic stiffness", "method": {"name": "r²SCAN, from the stresses under strains of about 1% with the atoms relaxed, at 0 K", "program": "dft", "known_error": "In our tests of r²SCAN on semiconductors and insulators without moments, the bulk modulus was typically 6% from the measured one (167 crystals), and the shear modulus 4%, mostly too high (57)."}, "notes": ["The constants are the independent ones, in Voigt's notation, with x along a and y in the plane of a and b.", "The first three moduli are a polycrystal's, as Hill's means of Reuss's and Voigt's bounds, and they give the sound speeds and the Debye temperature. The hydrostatic bulk modulus is a single crystal's, in the limit of zero pressure. The minimum conductivity is Cahill's estimate of what vibrations alone would carry in the same solid fully disordered, at high temperature, and isn't the crystal's.", "An elastically stable crystal can still have unstable vibrations."], "caution": "The crystal's structure or ground state is in some doubt; see the notes after the results.", "values": {"bulk_modulus_GPa": 22.0, "shear_modulus_GPa": 13.3, "young_modulus_GPa": 33.2, "poisson_ratio": 0.25, "elastically_stable": true, "elastic_constants_GPa": {"C11": 28.5, "C12": 18.9, "C13": 6.9, "C22": 49.6, "C23": 20.0, "C33": 42.6, "C44": 9.8, "C55": 20.2, "C66": 15.5}, "density_g_per_cm3": 3.75, "hydrostatic_bulk_modulus_GPa": 20.3, "bulk_modulus_bounds_GPa": [20.3, 23.6], "shear_modulus_bounds_GPa": [12.5, 14.1], "universal_anisotropy_index": 0.8, "bulk_over_shear_modulus": 1.65, "young_moduli_along_x_y_z_GPa": [21.3, 31.3, 34.5], "linear_compressibilities_along_x_y_z_per_TPa": [29.7, 1.64, 17.9], "longitudinal_sound_speed_km_per_s": 3.25, "transverse_sound_speed_km_per_s": 1.88, "mean_sound_speed_km_per_s": 2.09, "debye_temperature_K": 186, "minimum_lattice_thermal_conductivity_W_per_m_K": 0.35}, "structure": {"cell": {"a": 7.693, "b": 16.066, "c": 7.276}, "sites": [["Ba", "4a", 0, 0, 0.25], ["Ba", "8j", 0.204, 0.313, 0], ["Ca", "4b", 0.5, 0, 0.25], ["Si", "8j", 0.2225, 0.6131, 0]], "relaxed_in": "r²SCAN", "starting_structure": "a calculated one from the Alexandria database"}, "ground_state": {"method": "r²SCAN", "program": "dft", "energy_above_hull_meV_per_atom": 44, "magnetic_order": "none"}, "notes_on_the_results": {"notes": ["The remaining notes are on the crystal's structure and ground state.", "In r²SCAN, a gap as narrow as this crystal's is often half the real one, or less."]}, "run_times": {"this_property": ["r²SCAN relaxation in a fixed cell for the elastic constants, 7 runs (12 atoms, 10×10×10 k-mesh): from 44 s (1 step) to 4.0 min (6 steps) on 16 vCPUs (AMD EPYC), summing to 21 min.", "r²SCAN single point for the elastic constants (12 atoms, 10×10×10 k-mesh): 33 s on 16 vCPUs (AMD EPYC).", "Together these used 5.6 vCPU-hours."]}}